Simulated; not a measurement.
{"formula": "Rh3Te4", "space_group": "C2/m", "property": "electric field gradients and quadrupole couplings", "method": {"name": "r²SCAN", "program": "dft", "known_error": "In our tests on 74 crystals, 83 quadrupole couplings of various elements lay typically 10% from the measured ones, and within 25% four times in five, though small ones can be far off."}, "notes": ["The gradients are for atoms at rest. Vzz is the tensor's principal value of largest size. A site's number counts its element's sites in the structure's order.", "Spin–orbit coupling is left out, which can move the gradients at and beside Te. In our tests it moved some heavy elements' by next to nothing, and Bi's in Bi₂Se₃ by over half."], "caution": "Some of these results are doubtful; see the notes after them.", "structure": {"cell": {"a": 13.037, "b": 3.973, "c": 6.873, "beta": 119.12}, "sites": [["Rh", "2a", 0, 0, 0], ["Rh", "4i", 0.2648, 0, 0.2817], ["Te", "4i", 0.1217, 0, 0.4532], ["Te", "4i", 0.3661, 0, 0.0209]], "relaxed_in": "r²SCAN", "starting_structure": "a calculated one from the Materials Project"}, "values": {"sites": {"Rh1": {"Vzz_1e21_V_per_m2": -3.33, "asymmetry": 0.23, "Vzz_axis": "at 67° to its shortest bond (to Te)"}, "Rh2": {"Vzz_1e21_V_per_m2": -1.3, "asymmetry": 0.52, "Vzz_axis": "at 71° to its shortest bond (to Te)"}, "Te1": {"Vzz_1e21_V_per_m2": 6.66, "asymmetry": 0.71}, "Te2": {"Vzz_1e21_V_per_m2": -13.6, "asymmetry": 0.26}}}, "ground_state": {"method": "r²SCAN", "program": "dft", "energy_above_hull_meV_per_atom": 0, "magnetic_order": "none"}, "notes_on_the_results": {"notes": ["By Löwdin's projections, Rh1's d orbitals hold 8.46 electrons, and dxy + dx²−y² − (dxz + dyz)/2 − dz² is −0.08, with z along the axis of Vzz; Rh2's d orbitals hold 8.43 electrons, and dxy + dx²−y² − (dxz + dyz)/2 − dz² is +0.01, with z along the axis of Vzz. These counts move charge from anions to cations, so they compare only between sites with like neighbours, and to about 0.03 electron. A positive imbalance makes Vzz more positive, but uneven p orbitals, which aren't counted, often outweigh it.", "At Te1 and Te2, a coarser mesh of k-points may change the gradient by up to a quarter, or by 0.04 × 10²¹ V/m² where it is small."]}, "run_times": {"this_property": ["r²SCAN single point with electric field gradients, 2 runs (7 atoms): 9 s (1,296 k-points) and 22 s (2,916 k-points) on 16 vCPUs (AMD EPYC).", "r²SCAN single point (7 atoms, 560 k-points): 37 s on 4 vCPUs (AMD EPYC).", "Together these used 11 vCPU-minutes."]}}